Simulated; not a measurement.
{"formula": "Eu2GeB2O8", "space_group": "Pbcn", "property": "refractive index and optical absorption", "method": {"name": "r²SCAN by independent particles, moved to HSE06's gap, without excitons, local fields, phonons or spin–orbit coupling", "program": "dft", "known_error": "We have no test on magnets, and in our tests on 54 other crystals with direct gaps over 1.2 eV, it missed the refractive index measured below the gap by 3% on average."}, "notes": ["Spin–orbit coupling, which is left out, splits a partly filled f shell, and may change the gap and this spectrum markedly.", "The onsets share the error of HSE06's gap. We have no test on trivalent europium, whose empty 4f level may set the gap, and in our tests on three chalcogenides of divalent europium, whose gaps start from 4f levels, HSE06 was 1 to 1.5 eV narrower than the measured gap.", "The remaining notes are on the crystal's structure and ground state.", "r²SCAN puts Eu's filled 4f levels too high, which narrows the gap of a compound of divalent Eu or closes it, and its volume can be 5% too small. It also binds trivalent Eu too weakly, by about 0.6 eV for each Eu atom beyond its usual error, in our test against measurement.", "Beside the open 4f shell of trivalent Ce, Eu or Yb, the gap in r²SCAN usually opens at the 4f levels, and was 4 to 8 times too narrow in our tests on five oxides.", "r²SCAN can choose the wrong magnetic order, or give one to a crystal that really has none."], "caution": "Some of these results are doubtful; see the notes after them.", "structure": {"cell": {"a": 13.538, "b": 4.449, "c": 9.417}, "sites": [["Eu", "8d", 0.1405, 0.036, 0.0273], ["Ge", "4c", 0, 0.5769, 0.25], ["B", "8d", 0.2007, 0.4681, 0.2954], ["O", "8d", 0.0049, 0.2036, 0.9012], ["O", "8d", 0.1064, 0.3457, 0.2339], ["O", "8d", 0.1938, 0.4624, 0.4481], ["O", "8d", 0.2172, 0.2221, 0.74]], "relaxed_in": "r²SCAN", "starting_structure": "a measured one from the Crystallography Open Database"}, "values": {"refractive_index_at_long_wavelengths": 1.89, "electronic_permittivity": 3.56, "refractive_index_at_589_nm": 1.95, "refractive_index_at_589_nm_by_polarisation": {"along a": 2.02, "along b": 1.93, "along c": 1.89}, "birefringence_at_long_wavelengths": 0.103, "birefringence_at_589_nm": 0.129, "abbe_number": 14, "onset_of_direct_absorption_at_1_per_μm_eV": 3.16, "onset_above_band_gap_eV": 0.02, "onset_of_direct_absorption_at_10_per_μm_eV": 3.3, "direct_absorption_at_589_nm_per_μm": 0, "efficiency_of_an_ideal_solar_cell_0.5_μm_thick_by_direct_absorption_percent": 3.0}, "ground_state": {"method": "r²SCAN", "program": "dft", "energy_above_hull_meV_per_atom": 9, "magnetic_order": "ferromagnetic"}, "notes_on_the_results": {"notes": ["Every transition is moved up by 2.83 eV, which makes the least direct gap 3.14 eV, as in HSE06. That is also its band gap.", "The transition across r²SCAN's least direct gap, at Γ, is forbidden or nearly so: its Kane energy 2|p|²/m is under 0.01 eV. No transition at that point up to 3.0 eV higher has a mean Kane energy of 1 eV.", "The polarisations' onsets lie close together: their spread, from where one reaches 1 per μm to where all do, is 0.07 eV.", "Up to 10 eV, the mean ε₂, smoothed by 0.1 eV, has peaks of 2.5 at 3.5 eV and 1.5 at 4.6 eV.", "Sunlight (AM1.5G) offers 1.2 mA/cm² above the band gap of 3.14 eV, of which a film 500 nm thick on a mirror, with no reflection at its front, absorbs 1.2. With only the radiative loss of a perfect absorber with that gap, a film's efficiency would be 3.0%. That is as uncertain as the absorption near the edge.", "The shift exceeds the gap that it corrects, so the strength of the absorption near the edge is uncertain. Where that absorption is strong, the index is uncertain too, even at long wavelengths. In a magnet one shift for all transitions is crude, and those within an ion's own shell, which colour many such crystals, are missing. r²SCAN misplaces the f levels of Eu, so the transitions from or to them are unreliable.", "The remaining notes are on the crystal's structure and ground state.", "Its Eu has a moment of about 6 μB, which marks it as trivalent, or nearly so. The real trivalent ion has no moment in its ground state, since its orbital moment, which is left out here, cancels its spin. r²SCAN also puts its one empty majority-spin 4f level at or just above the Fermi level, which closes any real gap or makes it far too narrow."]}, "run_times": {"this_property": ["HSE06 single point with band energies (52 atoms, 20 k-points, bands at 8 k-points, spin-polarised): 1.9 min on 32 vCPUs (AMD EPYC).", "r²SCAN single point with independent-particle optics (52 atoms, 72 k-points, 457 bands, k·p interpolation between the k-points, spin-polarised): 3.9 min on 16 vCPUs (AMD EPYC).", "r²SCAN single point with independent-particle optics (52 atoms, 72 k-points, 1 k-point for the optics, 154 empty bands, spin-polarised): 3.4 min on 16 vCPUs (AMD EPYC).", "Together these used 3.0 vCPU-hours."]}}